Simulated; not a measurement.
{"material": "amorphous In₅₀Ge₃₀Si₂₀ oxide", "nominal_atomic_percent": {"Ge": 10.91, "In": 18.18, "O": 63.64, "Si": 7.27}, "how_its_cells_were_made": "The learned potential PET-MAD-S 1.6 cooled 6 melts of about 99 atoms (starting temperature 3400 to 3800 K) at 76 to 84 K/ps, with its pressure corrected to DFT's, to 45% of their starting temperature, and then to 300 K in a few ps. VASP, in r²SCAN+rVV10 without spin, then relaxed each glass's atoms and volume at 0 K. Springs kept the hot anions from pairing. So fast a quench leaves more disorder than a real glass has, and the composition may really crystallise or unmix.", "cell": "Number 3 of 6. One cell's values scatter about the glass's.", "atoms_in_the_cell": {"Ge": 11, "In": 18, "O": 63, "Si": 7}, "structure": {"method": "A learned potential's quench, last relaxed in r²SCAN+rVV10 by our DFT code.", "cubic_cell_side_angstrom": 10.989, "positions_angstrom": {"Ge": [[2.69, 5.41, 5.54], [4.53, 9.62, 10.7], [0.09, 5.24, 9.52], [10.7, 3.92, 3.1], [4.59, 0.13, 5.36], [1.67, 10.04, 9.12], [2.08, 1.19, 6.85], [4.44, 0.64, 2.19], [9.37, 7.96, 8.77], [6.2, 8.49, 5.02], [7.85, 4.94, 10.78]], "In": [[6.3, 5.08, 4.6], [0.58, 7.62, 6.75], [10.5, 0.97, 2.98], [6.04, 7.12, 9.26], [1.8, 9.95, 1.5], [8.92, 10.44, 6.39], [0.54, 7.07, 3.55], [5.73, 10.87, 8.19], [5.56, 2.45, 10.42], [7.33, 2.7, 2.27], [4.47, 3.54, 6.91], [9.74, 6.93, 1.17], [3.31, 4.86, 9.63], [10.01, 2.89, 7.24], [3.86, 8.12, 7.35], [9.68, 10.19, 0.38], [0.44, 1.74, 10.07], [6.02, 7.34, 1.91]], "O": [[5.69, 1.59, 1.45], [0.22, 0.52, 0.98], [7.38, 1.65, 3.99], [1.61, 3.03, 0.21], [9.57, 1.67, 8.95], [5.06, 9.65, 4.4], [4.2, 10.26, 6.87], [7.53, 3.29, 0.29], [2.52, 7.07, 6.16], [7.91, 10.58, 8.23], [2.09, 0.75, 8.61], [10.05, 8.97, 7.45], [7.89, 9.3, 4.78], [0.1, 10.49, 9.66], [4.26, 1.04, 3.88], [2.46, 4.35, 6.92], [8.16, 0.39, 10.76], [6.24, 7.09, 4.0], [6.37, 3.29, 5.92], [5.84, 7.93, 6.59], [7.77, 7.71, 8.39], [9.48, 2.76, 2.47], [5.89, 4.2, 2.71], [4.43, 5.04, 5.4], [4.71, 4.28, 0.25], [0.76, 8.66, 4.88], [1.34, 10.78, 3.36], [0.66, 2.0, 6.47], [3.28, 3.71, 2.3], [4.32, 6.19, 2.05], [5.39, 8.11, 0.12], [9.55, 8.29, 10.53], [10.49, 3.93, 4.82], [9.12, 4.67, 6.91], [10.39, 6.49, 5.41], [2.66, 9.64, 10.55], [0.22, 3.64, 8.89], [2.86, 1.21, 1.55], [9.34, 7.79, 3.04], [8.29, 5.14, 4.36], [4.26, 6.34, 8.54], [3.66, 1.68, 6.26], [4.96, 0.28, 10.17], [6.19, 0.65, 6.08], [1.8, 5.49, 4.07], [6.81, 1.75, 8.87], [10.6, 6.64, 8.47], [7.69, 6.19, 1.04], [9.66, 5.29, 10.64], [7.11, 9.04, 2.23], [1.58, 5.78, 10.19], [1.9, 8.72, 8.07], [10.38, 10.94, 4.96], [4.94, 9.05, 8.96], [10.75, 5.44, 2.3], [1.9, 10.66, 5.97], [4.14, 9.98, 1.58], [4.23, 3.13, 8.9], [8.55, 1.6, 6.33], [1.0, 2.69, 2.84], [9.23, 10.38, 2.49], [0.66, 8.2, 1.71], [6.86, 5.2, 9.42]], "Si": [[4.53, 4.63, 1.84], [8.41, 9.11, 3.14], [0.87, 10.25, 4.81], [9.49, 5.14, 5.42], [8.16, 0.9, 9.24], [7.15, 1.91, 5.54], [2.19, 2.7, 1.68]]}}, "density": {"method": "The volume that VASP's r²SCAN+rVV10 gave after the learned potential's quench.", "known_error": "It was 4% from the measured density (root mean square) in 45 oxide glasses and dense films.", "g_per_cm3": 5.09}, "thermal_conductivity": {"method": "Calculated by the harmonic theory of Allen and Feldman, in r²SCAN+rVV10 without spin, by our plane-wave PAW DFT code. That relaxed the cell's atoms again at its volume, to 0.003 eV/Å, and found its force constants by perturbation theory, at 500 eV and Γ. They were interpolated to 4×4×4 wavevectors, with the long-ranged forces of the Born charges. A mode's diffusivity sums its couplings to the others by the heat flux, and we gave that sum's delta function a Gaussian's standard deviation of 1.1 meV, which is four spacings of the lower half of the modes. The modes have Bose–Einstein statistics, and the structure is frozen at every temperature. Anharmonicity, the long free paths of sound waves, any electrons' heat and a film's interfaces are left out.", "known_error": "It usually reads low, and it failed its check on films. For about 55 bulk oxide glasses at room temperature, it gave a median 0.8 of the measured value, and 0.65 to 1.1 for eight in ten. About a quarter of those were measured as diffusivities, which we multiplied by our own heat capacities. For 19 oxide and nitride films the median was 0.8 too, but that range was 0.5 to 1.6, and it predicted the changes between one laboratory's films no better than assuming none. In–Zn and In–Ga–Zn oxides read 0.45 to 0.75, and no oxide of Hf or Zr could be checked. Other temperatures are nearly unchecked, and the cold values can be much lower still, as Si₃N₄'s was at 100 K.", "at_300_k_w_per_m_k": 0.633, "along_x_y_and_z_at_300_k_w_per_m_k": [0.643, 0.616, 0.639], "by_temperature_w_per_m_k": {"100 K": 0.39, "150 K": 0.494, "200 K": 0.559, "250 K": 0.602, "300 K": 0.633, "400 K": 0.671, "500 K": 0.693, "600 K": 0.706}}, "dielectric_response": {"method": "Perturbation theory in r²SCAN+rVV10 by our DFT code, on a shifted 2×2×2 mesh, with the ions' part from the harmonic modes at Γ. One soft mode can dominate that part in a cell.", "known_error": "These weren't themselves checked against measurements. In 356 oxide cells both constants were a median 2% above those of a method in VASP, whose static constant erred by about 25% against measured oxides. That one was 1.6 to 1.8 times too high for five of nine films with much La or Zr, and only 0.4 to 0.6 of the four highest measured constants, those of Nb₂O₅, SrTa₂O₆, LaLuO₃ and a bismuth borate.", "electronic_dielectric_constant": 3.42, "static_dielectric_constant": 10.0, "mean_born_charges_e": {"Ge": 3.4, "In": 3.25, "O": -1.88, "Si": 3.2}}, "run_times": ["r²SCAN+rVV10 relaxation, perturbation theory with a field and Allen–Feldman sums in our DFT code (99 atoms): 521 s on 16 vCPUs (AMD EPYC)."]}